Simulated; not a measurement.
{"property": "binding energies and charge levels of a defect pair", "host": "wurtzite AlN", "formula": "AlN", "space_group": "P6_3mc", "defect": "O on a site of N next to a vacancy of Al", "symbol": "O_N–v_Al", "method": "The defects' values and the gaps are calculated by DFT, and not measured. The main ones are the hybrid HSE06's, with PBE0's and r²SCAN's beside them where those were obtained. The program is the DFT code (and for some runs version 0.2.0), a plane-wave PAW code, at 420 eV, with one mean-value k-point in each supercell. In every functional the cell is held at r²SCAN's lattice, and the host's sites and the distances between them are r²SCAN's. At each charge r²SCAN relaxed many starts in the small cell (sites, bonds made or broken, spins and random moves), and the best of those in the main cell. HSE06 then relaxed the best few at the charges that might be stable, with further starts where a carrier might settle on one atom. PBE0, whose gap is wider, relaxed HSE06's lowest states again. Charged cells have Kumagai and Oba's correction (Phys. Rev. B 89, 195205), by our own code, with the static permittivity. Band edges are the perfect crystal's in the same functional, a hybrid's from a coarse mesh plus r²SCAN's change to a fine one, and they aren't shifted to the measured gap. As a check of the size, r²SCAN's lowest structures were relaxed again in the large cell. There is no spin–orbit coupling, dispersion term or vibrational energy. Each run's spin is collinear and fixed. Open shells with no net spin were tried only on dangling bonds in a covalent crystal, or where some moments had turned over by themselves. Holes on separate anions were mostly tried only with parallel spins, so their net spin is undecided.", "known_error": "Against 60 measured levels of pairs, most of them in Si and none a deep one in an oxide, this method's HSE06 missed by 0.09 eV on average and by at most 0.42, so close levels or spins may be in the wrong order, and 14 of the 60 came out metastable or at or beyond a band's edge. Against 18 measured binding energies HSE06 missed by 0.21 eV on average and by at most 0.74, nearly always binding too strongly. Other functionals' values weren't checked against measurements. Levels in wide-gap oxides and nitrides are probably less sure, since they move with the share of exact exchange. The large cell moved about 95% of r²SCAN's levels and bindings by 0.09 eV or less, though it tends to move a layered host's further. Searching 61 defects again, with three times the random moves, found a lower state in HSE06 for 5 of them, by 0.2 to 0.5 eV, and at 7 of 183 stable charges.", "definitions": "The two parts are nearest neighbours of their kinds of site, and an interstitial lies beside its partner or on an atom beside it. A binding energy is the separate parts' energy less the pair's, so it's positive where they attract. At a fixed charge the parts share it in the cheapest way that their counted states allow, which may leave a hole (h⁺) or an electron (e⁻) to the crystal. At a given Fermi level each has its own stable charge, and electrons come and go at that level. A neutral defect is the lowest of its neutral state and its charged ones with their carriers given to the crystal, at the band's edge or self-trapped. Each charge has the lowest sites, shape and spin that were found for it, so a level may join states on unlike sites. Levels are thermodynamic. Stable charges, structures and unlabelled values are HSE06's. A level at or just beyond an edge is of a localised state, and may lie inside the real gap, above all where HSE06's is too narrow. Another functional's values are for the same charges, from its own valence band, and may lie outside its own gap. They're left out where no such state was obtained in it, or its lowest isn't counted. A state isn't counted if a carrier has over 30% of its weight spread on the far half of the atoms, so shallow, hydrogen-like levels are missing, and such a donor or acceptor shows as charged across the gap. Nor is one in which the host breaks down at an extreme charge, by joining its anions with more holes than the parts bring or by further atoms leaving their sites, though most that have a milder charge's shape do count, as do most pairs with v_O at +2. Such states weren't searched in full. A state's energy is its cell's less the perfect cell's, with its electrons exchanged at the valence band's top and no reservoir for its atoms. Its nearest atoms are in Å from its middle. An atom's moment is the spin in its share of the cell, which can be a neighbour's dangling bond's. A small v is a vacancy.", "notes_with_values_in_HSE06_unless_they_name_another_method": ["Some of these results are doubtful; see the notes after them."], "band_gap_eV": {"HSE06": 5.6, "PBE0": 6.32, "r2SCAN": 4.88}, "binding_energies": {"at_fixed_charge": [{"reaction": "O_N(+1) + v_Al(0) → O_N–v_Al(+1)", "binding_eV": {"HSE06": 1.31, "PBE0": 1.32, "r2SCAN": 1.14, "r2SCAN_in_the_large_cell": 1.15}}, {"reaction": "O_N(+1) + v_Al(-1) → O_N–v_Al(0)", "binding_eV": {"HSE06": 2.15, "PBE0": 2.15, "r2SCAN": 2.12, "r2SCAN_in_the_large_cell": 2.13}}, {"reaction": "O_N(+1) + v_Al(-2) → O_N–v_Al(-1)", "binding_eV": {"HSE06": 2.6, "PBE0": 2.6, "r2SCAN": 2.58, "r2SCAN_in_the_large_cell": 2.58}}, {"reaction": "O_N(+1) + v_Al(-3) → O_N–v_Al(-2)", "binding_eV": {"HSE06": 3.03, "PBE0": 3.02, "r2SCAN": 3.01, "r2SCAN_in_the_large_cell": 3.0}}], "by_fermi_level_in_HSE06": [{"fermi_level": "the valence band's top", "reaction": "O_N(+1) + v_Al(+1) + e⁻ → O_N–v_Al(+1)", "binding_eV": {"HSE06": 0.29}}, {"fermi_level": "mid-gap", "reaction": "O_N(+1) + v_Al(-2) + e⁻ → O_N–v_Al(-2)", "binding_eV": {"HSE06": 2.98}}, {"fermi_level": "the conduction band's bottom", "reaction": "O_N(-1) + v_Al(-3) → O_N–v_Al(-2) + 2 e⁻", "binding_eV": {"HSE06": 2.11}}], "between_neutral_defects_in_HSE06": {"binding_eV": {"HSE06": 5.43}, "with_their_carriers_in_the_crystal": []}, "further_apart_in_r2SCAN": {"charge": -2, "about": "Some pairings beyond nearest neighbours, on the nearest pair's kinds of site, each relaxed once at its spin, with no search. A negative energy means that it's bound more strongly.", "pairings": [{"sites_apart_Å": 3.08, "energy_above_the_nearest_pair_eV": {"r2SCAN": 1.6}}, {"sites_apart_Å": 3.64, "energy_above_the_nearest_pair_eV": {"r2SCAN": 1.65}}, {"sites_apart_Å": 3.64, "energy_above_the_nearest_pair_eV": {"r2SCAN": 1.72}}, {"sites_apart_Å": 4.37, "energy_above_the_nearest_pair_eV": {"r2SCAN": 1.64}}, {"sites_apart_Å": 4.37, "energy_above_the_nearest_pair_eV": {"r2SCAN": 1.66}}]}}, "stable_charges_in_HSE06": [1, 0, -1, -2], "charge_transition_levels": [{"transition": "(+1/0)", "above_valence_band_eV": {"HSE06": 1.18, "PBE0": 1.57, "r2SCAN": 0.51, "r2SCAN_in_the_large_cell": 0.53}, "below_conduction_band_in_HSE06_eV": 4.42}, {"transition": "(0/-1)", "above_valence_band_eV": {"HSE06": 1.95, "PBE0": 2.32, "r2SCAN": 1.49, "r2SCAN_in_the_large_cell": 1.51}, "below_conduction_band_in_HSE06_eV": 3.65}, {"transition": "(-1/-2)", "above_valence_band_eV": {"HSE06": 2.42, "PBE0": 2.8, "r2SCAN": 1.94, "r2SCAN_in_the_large_cell": 1.92}, "below_conduction_band_in_HSE06_eV": 3.18}], "parts_alone": {"O_N": {"stable_charges_in_HSE06": [1, -1], "charge_transition_levels": [{"transition": "(+1/-1)", "above_valence_band_eV": {"HSE06": 5.14, "PBE0": 5.52, "r2SCAN": 4.61, "r2SCAN_in_the_large_cell": 4.62}, "below_conduction_band_in_HSE06_eV": 0.46}], "levels_of_metastable_charges_between": [{"transition": "(+1/0)", "above_valence_band_eV": {"HSE06": 5.31, "PBE0": 5.69, "r2SCAN": 4.69, "r2SCAN_in_the_large_cell": 4.69}, "below_conduction_band_in_HSE06_eV": 0.29}, {"transition": "(0/-1)", "above_valence_band_eV": {"HSE06": 4.97, "PBE0": 5.35, "r2SCAN": 4.53, "r2SCAN_in_the_large_cell": 4.54}, "below_conduction_band_in_HSE06_eV": 0.62}]}, "v_Al": {"stable_charges_in_HSE06": [1, 0, -1, -2, -3], "charge_transition_levels": [{"transition": "(+1/0)", "above_valence_band_eV": {"HSE06": 1.01, "PBE0": 1.41, "r2SCAN": 0.33, "r2SCAN_in_the_large_cell": 0.35}, "below_conduction_band_in_HSE06_eV": 4.59}, {"transition": "(0/-1)", "above_valence_band_eV": {"HSE06": 2.03, "PBE0": 2.39, "r2SCAN": 1.5, "r2SCAN_in_the_large_cell": 1.51}, "below_conduction_band_in_HSE06_eV": 3.57}, {"transition": "(-1/-2)", "above_valence_band_eV": {"HSE06": 2.4, "PBE0": 2.77, "r2SCAN": 1.94, "r2SCAN_in_the_large_cell": 1.96}, "below_conduction_band_in_HSE06_eV": 3.2}, {"transition": "(-2/-3)", "above_valence_band_eV": {"HSE06": 2.85, "PBE0": 3.22, "r2SCAN": 2.38, "r2SCAN_in_the_large_cell": 2.34}, "below_conduction_band_in_HSE06_eV": 2.75}]}}, "states": [{"method": "HSE06", "charge": 2, "stable_for_fermi_levels_eV": null, "net_spin_μB": 0, "structure": "One O lies on a 4-fold site of N, with 3 Al at 1.82 to 1.83 Å. A 4-fold site of Al is empty, 2.16 Å from the O.", "energy_eV": {"HSE06": 362.877}, "of_which_Kumagai_Oba_correction_eV": 0.471}, {"method": "HSE06", "charge": 1, "stable_for_fermi_levels_eV": [0.0, 1.18], "net_spin_μB": 1, "structure": "One O lies on a 4-fold site of N, with 3 Al at 1.83 to 1.84 Å. A 4-fold site of Al is empty, 2.14 Å from the O. Its largest moments, in μB, are 0.85 on N, 0.85 on N and -0.81 on N. With opposed moments it may be a broken-symmetry stand-in, in which case the true spin state and the gaps to other spins may differ.", "energy_eV": {"HSE06": 360.697}, "of_which_Kumagai_Oba_correction_eV": 0.081, "nearest_atoms": ["O 0.00 1.02 -0.33", "Al 1.56 1.70 0.32", "Al -1.56 1.70 0.32", "Al 0.00 0.80 -2.16", "N 1.76 -2.04 -0.33", "N -1.76 -2.04 -0.33", "N 0.00 -1.03 2.48"], "next_state_found": {"method": "HSE06", "higher_by_eV": {"HSE06": 0.04}, "net_spin_μB": 3, "structure": "One O lies on a 4-fold site of N, with 3 Al at 1.83 to 1.84 Å. A 4-fold site of Al is empty, 2.14 Å from the O. Its largest moments, in μB, are 0.86 on N, 0.86 on N and 0.83 on N."}}, {"method": "HSE06", "charge": 0, "stable_for_fermi_levels_eV": [1.18, 1.95], "net_spin_μB": 2, "structure": "One O lies on a 4-fold site of N, with 3 Al at 1.82 Å. A 4-fold site of Al is empty, 2.18 Å from the O. Its largest moments, in μB, are 0.77 on N, 0.77 on N and 0.23 on N.", "energy_eV": {"HSE06": 361.878}, "of_which_Kumagai_Oba_correction_eV": 0, "nearest_atoms": ["O 0.00 1.03 -0.35", "Al 1.56 1.68 0.34", "Al -1.55 1.68 0.34", "Al 0.00 0.78 -2.15", "N 0.00 -1.05 2.38", "N 1.75 -2.05 -0.31", "N -1.75 -2.05 -0.31"], "next_state_found": {"method": "HSE06", "higher_by_eV": {"HSE06": 0.04}, "net_spin_μB": 0, "structure": "One O lies on a 4-fold site of N, with 3 Al at 1.82 Å. A 4-fold site of Al is empty, 2.17 Å from the O. Its largest moments, in μB, are -0.82 on N and 0.82 on N. With opposed moments it may be a broken-symmetry stand-in, in which case the true spin state and the gaps to other spins may differ."}}, {"method": "HSE06", "charge": -1, "stable_for_fermi_levels_eV": [1.95, 2.42], "net_spin_μB": 1, "structure": "One O lies 0.30 Å from a 4-fold site of N, with 3 Al at 1.81 to 1.82 Å. A 4-fold site of Al is empty, 2.19 Å from the O. Its largest moments, in μB, are 0.81 on N.", "energy_eV": {"HSE06": 363.831}, "of_which_Kumagai_Oba_correction_eV": 0.311, "nearest_atoms": ["O 0.00 1.04 -0.35", "Al -1.55 1.68 0.35", "Al 1.56 1.66 0.34", "Al 0.01 0.77 -2.15", "N 1.68 -2.02 -0.29", "N -1.76 -2.06 -0.32", "N -0.02 -1.03 2.50"], "next_state_found": {"method": "HSE06", "higher_by_eV": {"HSE06": 0.18}, "net_spin_μB": 1, "structure": "One O lies on a 4-fold site of N, with 3 Al at 1.82 to 1.83 Å. A 4-fold site of Al is empty, 2.18 Å from the O. Its largest moments, in μB, are 0.81 on N."}}, {"method": "HSE06", "charge": -2, "stable_for_fermi_levels_eV": [2.42, 5.6], "net_spin_μB": 0, "structure": "One O lies 0.31 Å from a 4-fold site of N, with 3 Al at 1.81 to 1.82 Å. A 4-fold site of Al is empty, 2.20 Å from the O.", "energy_eV": {"HSE06": 366.254}, "of_which_Kumagai_Oba_correction_eV": 1.006, "nearest_atoms": ["O 0.00 1.04 -0.35", "Al -1.56 1.65 0.34", "Al 1.56 1.65 0.34", "Al 0.00 0.74 -2.15", "N -1.71 -2.03 -0.29", "N 1.71 -2.03 -0.29", "N 0.00 -1.03 2.62"], "next_state_found": {"method": "HSE06", "higher_by_eV": {"HSE06": 0.22}, "net_spin_μB": 0, "structure": "One O lies on a 4-fold site of N, with 3 Al at 1.82 Å. A 4-fold site of Al is empty, 2.19 Å from the O."}}], "search": {"charges_tried": [-4, -3, -2, -1, 0, 1, 2], "r2SCAN_relaxations_in_the_small_cell": 360, "r2SCAN_relaxations_in_the_main_cell": 29, "HSE06_relaxations": 12}, "host_crystal": {"lattice": "relaxed in r²SCAN", "primitive_cell_Å": ["3.1066 0.0000 0.0000", "-1.5533 2.6904 0.0000", "0.0000 0.0000 4.9785"], "atoms_Å": ["Al 0.0000 1.7936 0.0010", "Al 1.5533 0.8968 2.4902", "N 0.0000 1.7936 1.9008", "N 1.5533 0.8968 4.3900"], "static_permittivity_in_r2SCAN_xx_yy_zz": [7.7, 7.7, 9.1], "supercells": {"small": {"atoms": 72, "nearest_image_Å": 9.6}, "main": {"atoms": 160, "nearest_image_Å": 12.4, "matrix": [[-4, 0, 0], [1, -2, 2], [2, 5, 0]], "k_point": [0.188, 0.145, 0.25]}, "large": {"atoms": 320, "nearest_image_Å": 15.9}}}, "notes_on_the_results": {"notes_with_values_in_HSE06_unless_they_name_another_method": ["O_N–v_Al(+1) has another spin within 0.1 eV, so its spin is undecided.", "O_N–v_Al(0) has another spin within 0.1 eV, so its spin is undecided.", "v_Al(+1) has another spin within 0.1 eV, so its spin is undecided.", "In r²SCAN, at some Fermi levels, the atoms of v_Al are lower as another defect of charge +3, which isn't counted. There: One N lies on a 4-fold site of Al, with 3 N at 1.57 to 1.58 Å. A 4-fold site of N is empty, 2.01 Å from the N. Of the host's other atoms, these have drawn together: Al–N from 3.08 to 2.26 Å."]}, "run_times": ["search of many r²SCAN relaxations, four at a time, in the small cell, 12 runs (71 to 72 atoms): 336 to 1,619 s each on 16 vCPUs (AMD EPYC).", "r²SCAN relaxation, in the main cell, 36 runs: 26 to 263 s each on 8 vCPUs (AMD EPYC).", "HSE06 band edges, in the primitive cell (4 atoms): 8 s on 32 vCPUs (AMD EPYC).", "r²SCAN band edges, in the primitive cell, 2 runs (4 atoms): 6 to 10 s each on 32 vCPUs (AMD EPYC).", "HSE06 relaxation, in the main cell, 13 runs: 5 to 13 s each on one H100.", "r²SCAN relaxation, in the large cell: 29 s on 32 vCPUs (AMD EPYC).", "r²SCAN relaxation, in the large cell, 4 runs: 5 to 7 s each on one H100.", "PBE0 relaxation, in the main cell, 5 runs: 4 to 8 s each on one H100.", "PBE0 band edges, in the primitive cell (4 atoms): 9 s on 32 vCPUs (AMD EPYC)."]}